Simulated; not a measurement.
{"formula": "ZnMnTe2", "space_group": "P-4m2", "property": "Bader charges", "method": {"name": "r²SCAN+rVV10, with Bader's analysis of the density", "program": "our DFT code", "known_error": "In our tests on over 100 crystals, our DFT code's and VASP's mean charges of an element differed by 0.01 e in the median, and by about 0.3 e at most, in perchlorates, where our DFT code's match a calculation with all the electrons."}, "notes": ["A Bader charge is not an oxidation state: in a salt it's usually smaller, and in an alloy it also counts how the atoms share the space.", "Our own script averages the atoms' charges, and gives any maximum of the density on a bond between two like atoms of a non-metal or metalloid to those atoms.", "The values leave out spin–orbit coupling.", "The remaining notes are on the crystal's structure and ground state.", "Without a U, the gap in r²SCAN+rVV10 of a compound with moments on an open d shell can be several times too narrow.", "With spin–orbit coupling a gap in r²SCAN+rVV10 is usually too narrow, so it needn't be nearer the real one than the gap without.", "r²SCAN+rVV10 can choose the wrong magnetic order, or give one to a crystal that really has none."], "values": {"mean_charges_e": {"Zn": 0.61, "Mn": 0.95, "Te": -0.78}, "mean_basin_volumes_Å3": {"Zn": 16.9, "Mn": 17.0, "Te": 41.9}}, "structure": {"cell": {"a": 4.34, "c": 6.246}, "sites": [["Zn", "1a", 0, 0, 0], ["Mn", "1c", 0.5, 0.5, 0.5], ["Te", "2g", 0, 0.5, 0.2419]], "relaxed_in": "r²SCAN+rVV10", "starting_structure": "a calculated one from the Materials Project"}, "ground_state": {"method": "r²SCAN+rVV10", "program": "our DFT code", "energy_above_hull_meV_per_atom": 21, "magnetic_order": "antiferromagnetic"}, "run_times": {"this_property": ["Our DFT code, r²SCAN+rVV10 single point with Bader charges (8 atoms, 144 k-points, spin-polarised): 47 s on 4 vCPUs (AMD EPYC)."]}}